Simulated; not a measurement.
{"series": "On ZnF₂(110), AlL₃ hands one L to one Zn atom, and leaves with one of the surface's halogen atoms", "what_changes": "the ligand L", "about": "These values are gathered from the members' own records, and the series may have further members that aren't given here. A pair of members is compared in the methods that have both. The methods disagree on it if two put it in opposite orders, each by more than any stated margin, and it's otherwise too close to tell if one is within that margin. Signs are counted likewise. A percentage is null where the mean size is within the margin. Agreement between methods doesn't show that they're right.", "quantities": [{"quantity": "the largest rise on the whole way from the reactants to the products, any desorption included, in eV", "methods_and_checks": ["A model of a step in thermal atomic layer etching. Materials and reagents are varied systematically, so this pair needn't be a known or workable etch. A star marks what is bound to the surface. Each gas is the one written molecule, though some would condense or form dimers, as those of Al and Ga do strongly. Plane-wave PAW DFT on slabs in the DFT code, with no zero-point terms. A learned potential proposed the structures, r²SCAN+rVV10 converged them, and any other method is a single point on those. This sort missed our check against the temperatures at which chlorosilanes begin to exchange Cl for F on fluoride powders, which tests only an order. Over 14 cases, the path's highest point over the free reagent in r²SCAN+rVV10 put 16 of 22 like pairs (73%) in the measured order, where the mark was 75% and chance gives 50%. No other reagent or sort of surface was tested. Si(CH₃)₄, which doesn't react, lay above SiCl₄ on 5 of the 5 fluorides that have both values, where the mark was 5 of 6. No single step's measured barrier was found. RPBE has no dispersion term, so can put a state that dispersion binds, as it does a large adsorbed molecule, far too high. The methods' agreement is therefore also counted without it. A search with twice the effort and another seed led DFT to a highest saddle or a product over 0.1 eV lower in 8 of 28 repeated cases (by up to 1.19 eV), and to another sort of outcome in 3. On bare oxides alone, it found a lower one in 4 of 7. "], "members": [{"member": "CH₃", "note": "F* + Al(CH₃)₃ → CH₃* + AlF(CH₃)₂. Al goes to a bridging F that isn't bonded to that Zn atom. In r²SCAN+rVV10 it is the leaving molecule's desorption (with any later settling of the surface), after the exchange, from the most strongly bound state that a separate search found, into which no path was calculated. Along the path alone it's 1.94 eV. No saddle was found on its path. Its own record lists a doubt.", "r²SCAN+rVV10": 2.28, "HSE06-D3(BJ)": 2.13, "rev-vdW-DF2": 1.86, "RPBE": 0.98, "ωB97M-V": 2.18}, {"member": "Cl", "note": "F* + AlCl₃ → Cl* + AlFCl₂. Al goes to a bridging F that isn't bonded to that Zn atom. In r²SCAN+rVV10 it is the leaving molecule's desorption (with any later settling of the surface), after the exchange, from the most strongly bound state that a separate search found, into which no path was calculated. Along the path alone it's 2.41 eV. No saddle was found on its path.", "r²SCAN+rVV10": 2.98, "HSE06-D3(BJ)": 2.83, "rev-vdW-DF2": 2.36, "RPBE": 1.03, "ωB97M-V": 2.82}], "agreement": {"margin": 0.03, "all methods but RPBE": {"on_each_member's_sign": {"agree": 2, "disagree": 0}, "on_each_pair's_order": {"agree": 1, "disagree": 0}}, "all methods": {"on_each_member's_sign": {"agree": 2, "disagree": 0}, "on_each_pair's_order": {"agree": 1, "disagree": 0}}, "HSE06-D3(BJ) against r²SCAN+rVV10": {"on_each_member's_sign": {"agree": 2, "disagree": 0}, "on_each_pair's_order": {"agree": 1, "disagree": 0}, "mean_difference": -0.15, "mean_absolute_difference_as_percent_of_the_mean_size": 5.7, "mean_absolute_difference_in_changes_between_members_as_percent_of_their_mean_size": 0.0}, "rev-vdW-DF2 against r²SCAN+rVV10": {"on_each_member's_sign": {"agree": 2, "disagree": 0}, "on_each_pair's_order": {"agree": 1, "disagree": 0}, "mean_difference": -0.52, "mean_absolute_difference_as_percent_of_the_mean_size": 19.8, "mean_absolute_difference_in_changes_between_members_as_percent_of_their_mean_size": 28.6}, "ωB97M-V against r²SCAN+rVV10": {"on_each_member's_sign": {"agree": 2, "disagree": 0}, "on_each_pair's_order": {"agree": 1, "disagree": 0}, "mean_difference": -0.13, "mean_absolute_difference_as_percent_of_the_mean_size": 4.9, "mean_absolute_difference_in_changes_between_members_as_percent_of_their_mean_size": 8.6}, "RPBE against r²SCAN+rVV10": {"on_each_member's_sign": {"agree": 2, "disagree": 0}, "on_each_pair's_order": {"agree": 1, "disagree": 0}, "mean_difference": -1.62, "mean_absolute_difference_as_percent_of_the_mean_size": 61.8, "mean_absolute_difference_in_changes_between_members_as_percent_of_their_mean_size": 92.9}}}, {"quantity": "the adsorption energy, in eV", "methods_and_checks": ["A model of a step in thermal atomic layer etching. Materials and reagents are varied systematically, so this pair needn't be a known or workable etch. A star marks what is bound to the surface. Each gas is the one written molecule, though some would condense or form dimers, as those of Al and Ga do strongly. Plane-wave PAW DFT on slabs in the DFT code, with no zero-point terms. A learned potential proposed the structures, r²SCAN+rVV10 converged them, and any other method is a single point on those. This sort missed our check against the temperatures at which chlorosilanes begin to exchange Cl for F on fluoride powders, which tests only an order. Over 14 cases, the path's highest point over the free reagent in r²SCAN+rVV10 put 16 of 22 like pairs (73%) in the measured order, where the mark was 75% and chance gives 50%. No other reagent or sort of surface was tested. Si(CH₃)₄, which doesn't react, lay above SiCl₄ on 5 of the 5 fluorides that have both values, where the mark was 5 of 6. No single step's measured barrier was found. RPBE has no dispersion term, so can put a state that dispersion binds, as it does a large adsorbed molecule, far too high. The methods' agreement is therefore also counted without it. A search with twice the effort and another seed led DFT to a highest saddle or a product over 0.1 eV lower in 8 of 28 repeated cases (by up to 1.19 eV), and to another sort of outcome in 3. On bare oxides alone, it found a lower one in 4 of 7. "], "members": [{"member": "CH₃", "note": "F* + Al(CH₃)₃ → CH₃* + AlF(CH₃)₂. The gas is bound as an adduct, by its Al to the surface's F. Its own record lists a doubt.", "r²SCAN+rVV10": -1.81, "HSE06-D3(BJ)": -1.57, "rev-vdW-DF2": -1.38, "RPBE": -0.08, "ωB97M-V": -1.68}, {"member": "Cl", "note": "F* + AlCl₃ → Cl* + AlFCl₂. The gas is bound as an adduct, by its Al to the surface's F.", "r²SCAN+rVV10": -2.89, "HSE06-D3(BJ)": -2.73, "rev-vdW-DF2": -2.4, "RPBE": -1.06, "ωB97M-V": -2.82}], "agreement": {"margin": 0.03, "all methods but RPBE": {"on_each_member's_sign": {"agree": 2, "disagree": 0}, "on_each_pair's_order": {"agree": 1, "disagree": 0}}, "all methods": {"on_each_member's_sign": {"agree": 2, "disagree": 0}, "on_each_pair's_order": {"agree": 1, "disagree": 0}}, "HSE06-D3(BJ) against r²SCAN+rVV10": {"on_each_member's_sign": {"agree": 2, "disagree": 0}, "on_each_pair's_order": {"agree": 1, "disagree": 0}, "mean_difference": 0.2, "mean_absolute_difference_as_percent_of_the_mean_size": 8.5, "mean_absolute_difference_in_changes_between_members_as_percent_of_their_mean_size": 7.4}, "rev-vdW-DF2 against r²SCAN+rVV10": {"on_each_member's_sign": {"agree": 2, "disagree": 0}, "on_each_pair's_order": {"agree": 1, "disagree": 0}, "mean_difference": 0.46, "mean_absolute_difference_as_percent_of_the_mean_size": 19.6, "mean_absolute_difference_in_changes_between_members_as_percent_of_their_mean_size": 5.6}, "ωB97M-V against r²SCAN+rVV10": {"on_each_member's_sign": {"agree": 2, "disagree": 0}, "on_each_pair's_order": {"agree": 1, "disagree": 0}, "mean_difference": 0.1, "mean_absolute_difference_as_percent_of_the_mean_size": 4.3, "mean_absolute_difference_in_changes_between_members_as_percent_of_their_mean_size": 5.6}, "RPBE against r²SCAN+rVV10": {"on_each_member's_sign": {"agree": 2, "disagree": 0}, "on_each_pair's_order": {"agree": 1, "disagree": 0}, "mean_difference": 1.78, "mean_absolute_difference_as_percent_of_the_mean_size": 75.7, "mean_absolute_difference_in_changes_between_members_as_percent_of_their_mean_size": 9.3}}}, {"quantity": "the reaction energy, in eV", "methods_and_checks": ["A model of a step in thermal atomic layer etching. Materials and reagents are varied systematically, so this pair needn't be a known or workable etch. A star marks what is bound to the surface. Each gas is the one written molecule, though some would condense or form dimers, as those of Al and Ga do strongly. Plane-wave PAW DFT on slabs in the DFT code, with no zero-point terms. A learned potential proposed the structures, r²SCAN+rVV10 converged them, and any other method is a single point on those. This sort missed our check against the temperatures at which chlorosilanes begin to exchange Cl for F on fluoride powders, which tests only an order. Over 14 cases, the path's highest point over the free reagent in r²SCAN+rVV10 put 16 of 22 like pairs (73%) in the measured order, where the mark was 75% and chance gives 50%. No other reagent or sort of surface was tested. Si(CH₃)₄, which doesn't react, lay above SiCl₄ on 5 of the 5 fluorides that have both values, where the mark was 5 of 6. No single step's measured barrier was found. RPBE has no dispersion term, so can put a state that dispersion binds, as it does a large adsorbed molecule, far too high. The methods' agreement is therefore also counted without it. A search with twice the effort and another seed led DFT to a highest saddle or a product over 0.1 eV lower in 8 of 28 repeated cases (by up to 1.19 eV), and to another sort of outcome in 3. On bare oxides alone, it found a lower one in 4 of 7. "], "members": [{"member": "CH₃", "note": "F* + Al(CH₃)₃ → CH₃* + AlF(CH₃)₂. The surface after is in the lowest form that was found with the ligand on that atom, and not the path's own. In that form the metal atom has moved by 1.6 Å, and the value includes that. Its own record lists a doubt.", "r²SCAN+rVV10": 0.03, "rev-vdW-DF2": -0.37, "RPBE": -0.65, "HSE06-D3(BJ)": -0.12, "ωB97M-V": -0.01}, {"member": "Cl", "note": "F* + AlCl₃ → Cl* + AlFCl₂.", "r²SCAN+rVV10": -0.49, "HSE06-D3(BJ)": -0.45, "rev-vdW-DF2": -0.53, "RPBE": -0.29, "ωB97M-V": -0.52}], "agreement": {"margin": 0.03, "all methods but RPBE": {"on_each_member's_sign": {"agree": 1, "disagree": 0, "too_close_to_tell": 1}, "on_each_pair's_order": {"agree": 1, "disagree": 0}}, "all methods": {"on_each_member's_sign": {"agree": 1, "disagree": 0, "too_close_to_tell": 1}, "on_each_pair's_order": {"agree": 0, "disagree": 1}}, "rev-vdW-DF2 against r²SCAN+rVV10": {"on_each_member's_sign": {"agree": 1, "disagree": 0, "too_close_to_tell": 1}, "on_each_pair's_order": {"agree": 1, "disagree": 0}, "mean_difference": -0.22, "mean_absolute_difference_as_percent_of_the_mean_size": 84.6, "mean_absolute_difference_in_changes_between_members_as_percent_of_their_mean_size": 69.2}, "HSE06-D3(BJ) against r²SCAN+rVV10": {"on_each_member's_sign": {"agree": 1, "disagree": 0, "too_close_to_tell": 1}, "on_each_pair's_order": {"agree": 1, "disagree": 0}, "mean_difference": -0.055, "mean_absolute_difference_as_percent_of_the_mean_size": 36.5, "mean_absolute_difference_in_changes_between_members_as_percent_of_their_mean_size": 36.5}, "ωB97M-V against r²SCAN+rVV10": {"on_each_member's_sign": {"agree": 1, "disagree": 0, "too_close_to_tell": 1}, "on_each_pair's_order": {"agree": 1, "disagree": 0}, "mean_difference": -0.035, "mean_absolute_difference_as_percent_of_the_mean_size": 13.5, "mean_absolute_difference_in_changes_between_members_as_percent_of_their_mean_size": 1.9}, "RPBE against r²SCAN+rVV10": {"on_each_member's_sign": {"agree": 1, "disagree": 0, "too_close_to_tell": 1}, "on_each_pair's_order": {"agree": 0, "disagree": 1}, "mean_difference": -0.24, "mean_absolute_difference_as_percent_of_the_mean_size": 169.2, "mean_absolute_difference_in_changes_between_members_as_percent_of_their_mean_size": 169.2}}}]}